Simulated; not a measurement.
{"formula": "Ca2Zn7F18", "space_group": "P-1", "property": "band gap under pressure", "method": {"name": "r²SCAN, from cells of slightly less and more volume with the shape and atoms relaxed, at 0 K", "program": "dft", "known_error": "In our tests of r²SCAN on nine mostly stiff crystals without moments, the gap's dE/d ln V was on average 1.0 eV from the measured one and its dE/dP 7 meV per GPa, though a soft crystal's error per GPa can be many times that."}, "notes": ["The remaining notes are on the crystal's structure and ground state.", "The gap of a halide in r²SCAN is typically 25 to 35% too narrow, by our tests."], "structure": {"cell": {"a": 6.643, "b": 7.16, "c": 7.447, "alpha": 92.78, "beta": 96.27, "gamma": 112.72}, "sites": [["Ca", "2i", 0.3408, 0.7614, 0.1357], ["Zn", "1a", 0, 0, 0], ["Zn", "2i", 0.1992, 0.3765, 0.7249], ["Zn", "2i", 0.205, 0.8619, 0.6663], ["Zn", "2i", 0.3818, 0.2947, 0.3711], ["F", "2i", 0.027, 0.2653, 0.9229], ["F", "2i", 0.0754, 0.1341, 0.2616], ["F", "2i", 0.105, 0.7522, 0.4151], ["F", "2i", 0.2019, 0.6428, 0.8272], ["F", "2i", 0.3042, 0.165, 0.619], ["F", "2i", 0.3114, 0.5161, 0.503], ["F", "2i", 0.3123, 0.0368, 0.951], ["F", "2i", 0.4597, 0.4955, 0.1791], ["F", "2i", 0.4712, 0.0694, 0.3131]], "relaxed_in": "r²SCAN", "starting_structure": "a guess, made by putting other elements into another crystal's structure, and relaxing or resizing it with learned potentials"}, "values": {"gap_slope_with_pressure_meV_per_GPa": 27.1, "gap_slope_with_log_volume_eV": -1.73, "least_direct_gap_slope_with_log_volume_eV": -2.55, "hydrostatic_bulk_modulus_GPa": 63.8}, "ground_state": {"method": "r²SCAN", "program": "dft", "energy_above_hull_meV_per_atom": 61, "band_gap_eV": 4.9, "magnetic_order": "none"}, "notes_on_the_results": {"notes": ["With 2% less and more volume (steps of 0.02 in ln V), and the shape and atoms relaxed, the pressure changes by +1.35 and −1.20 GPa, which is a bulk modulus of 63.8 GPa. Each 1% of volume changes a by 0.26%, b by 0.13% and c by 0.53%, and the angles too.", "The r²SCAN gap changes by +32 meV when squeezed and by −37 meV when stretched, so dE/d ln V is −1.73 eV and dE/dP is 27.1 meV per GPa.", "The least direct gap changes by +52 meV when squeezed and by −50 meV when stretched, so its dE/d ln V is −2.55 eV and its dE/dP is 40.0 meV per GPa."]}, "run_times": {"this_property": ["r²SCAN relaxation in a fixed cell, 11 runs (27 atoms, 140 k-points): from 19 s (2 steps) to 47 s (5 steps) on 16 vCPUs, summing to 6.3 min.", "r²SCAN single point with band energies, 3 runs (27 atoms, 36 k-points): from 7 s to 12 s (both of those: bands at 37 k-points) on 16 vCPUs (AMD EPYC), summing to 28 s.", "Together these used 1.8 vCPU-hours."]}}